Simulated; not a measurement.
{"material": "amorphous Ge₂₀In₈Se₇₂", "nominal_atomic_percent": {"Ge": 20.0, "In": 8.0, "Se": 72.0}, "how_its_cells_were_made": "A learned potential (a NEP) cooled 6 melts of about 100 atoms (starting temperature 1200 K) at 0.7 K/ps, under 0.3 GPa, and another, PET-MAD, annealed them. VASP, in r²SCAN+rVV10 without spin, then relaxed each glass's atoms and volume at 0 K. The melts were cooled under a load, which was chosen to bring six trial glasses near their measured densities. So fast a quench leaves more disorder than a real glass has, and the composition may really crystallise or unmix.", "cell": "Number 3 of 6. One cell's values scatter about the glass's.", "atoms_in_the_cell": {"Ge": 20, "In": 8, "Se": 72}, "structure": {"method": "A learned potential's quench, last relaxed in r²SCAN+rVV10 by our DFT code.", "cubic_cell_side_angstrom": 14.503, "positions_angstrom": {"Ge": [[10.22, 7.34, 1.55], [4.42, 9.07, 14.36], [8.24, 3.59, 6.17], [7.52, 7.54, 0.23], [11.79, 8.08, 10.29], [14.25, 14.1, 2.9], [1.05, 3.29, 9.47], [3.71, 4.59, 10.67], [13.31, 11.57, 0.55], [5.23, 3.46, 4.28], [0.13, 10.37, 3.57], [6.48, 3.09, 12.43], [9.99, 3.14, 11.27], [11.63, 13.77, 5.65], [13.2, 5.74, 1.83], [1.2, 2.94, 1.49], [5.3, 10.73, 6.29], [5.83, 13.2, 1.92], [5.53, 12.08, 9.04], [1.02, 9.05, 7.13]], "In": [[13.12, 10.97, 11.61], [10.83, 13.9, 10.85], [7.56, 14.45, 13.19], [4.73, 3.68, 7.66], [11.56, 10.78, 8.23], [4.51, 1.44, 0.62], [12.46, 1.89, 8.37], [2.5, 10.65, 10.44]], "Se": [[10.67, 6.96, 3.87], [4.17, 12.65, 10.81], [2.15, 1.81, 14.19], [11.51, 11.3, 13.57], [11.55, 4.85, 3.31], [7.4, 11.08, 5.21], [1.35, 8.53, 2.49], [12.27, 7.29, 0.34], [9.48, 0.17, 6.08], [10.0, 1.53, 9.4], [2.94, 7.95, 6.31], [12.81, 12.66, 9.62], [14.25, 13.79, 0.57], [12.52, 10.61, 2.54], [5.42, 7.49, 1.33], [4.67, 3.96, 1.99], [10.8, 11.55, 5.95], [9.85, 2.26, 5.04], [5.19, 13.45, 14.15], [0.78, 1.68, 3.5], [5.42, 10.95, 2.59], [13.78, 9.56, 5.59], [13.85, 3.95, 0.4], [8.08, 6.8, 8.07], [7.71, 13.07, 9.13], [13.47, 0.06, 6.81], [10.49, 6.51, 11.42], [9.05, 13.25, 0.53], [5.49, 9.75, 8.45], [6.2, 1.15, 11.21], [11.91, 14.17, 3.33], [5.09, 5.73, 9.16], [8.06, 4.51, 11.36], [2.78, 7.91, 13.06], [11.85, 0.54, 12.9], [3.4, 4.18, 5.54], [8.08, 8.88, 4.8], [4.65, 4.55, 12.83], [1.04, 11.79, 12.47], [9.51, 4.98, 7.63], [9.95, 1.84, 13.27], [0.16, 6.72, 3.46], [3.42, 10.74, 1.26], [9.1, 8.55, 6.93], [7.94, 14.15, 2.38], [12.27, 7.88, 7.91], [2.49, 4.81, 2.3], [6.15, 10.04, 13.03], [7.08, 7.97, 12.44], [10.19, 9.8, 10.22], [7.11, 4.9, 4.57], [13.82, 8.53, 11.33], [3.34, 2.37, 9.64], [5.64, 1.14, 4.81], [1.22, 11.1, 8.24], [6.99, 2.37, 0.15], [8.57, 12.59, 11.31], [0.0, 7.15, 8.13], [11.89, 4.58, 11.34], [3.53, 8.34, 10.89], [8.78, 5.62, 0.76], [6.77, 2.08, 7.27], [0.62, 3.6, 7.15], [8.93, 9.26, 1.08], [1.22, 12.47, 3.9], [0.66, 10.23, 14.27], [4.22, 0.16, 2.99], [13.98, 1.94, 10.53], [4.87, 12.99, 6.94], [12.85, 4.2, 7.33], [1.45, 5.23, 10.81], [3.76, 9.6, 4.86]]}}, "density": {"method": "The volume that VASP's r²SCAN+rVV10 gave after the learned potential's quench.", "known_error": "It was about 4% under the measured density in 32 chalcogenide glasses and films.", "g_per_cm3": 4.39}, "thermal_conductivity": {"method": "Calculated by the harmonic theory of Allen and Feldman, in r²SCAN+rVV10 without spin, by our plane-wave PAW DFT code. That relaxed the cell's atoms again at its volume, to 0.003 eV/Å, and found its force constants by perturbation theory, at 300 eV and Γ. They were interpolated to 4×4×4 wavevectors, with the long-ranged forces of the Born charges. A mode's diffusivity sums its couplings to the others by the heat flux, and we gave that sum's delta function a Gaussian's standard deviation of 0.39 meV, which is four spacings of the lower half of the modes. The modes have Bose–Einstein statistics, and the structure is frozen at every temperature. Anharmonicity, the long free paths of sound waves, any electrons' heat and a film's interfaces are left out.", "known_error": "It usually reads low, and it failed its check on changes. For about 35 chalcogenide glasses and films at room temperature, it gave a median of about 0.75 of the measured value, and 0.6 to 1.15 for eight in ten. Most bulk selenides read about 0.7, as did Ge₂Sb₂Te₅, the best-measured film, while one laboratory's films and two Te-rich glasses mostly read high. It followed the changes among bulk Ge–Ga–Se glasses, but among like tellurides it did worse than assuming none. Other temperatures are unchecked, and many such glasses soften or crystallise below 600 K.", "at_300_k_w_per_m_k": 0.148, "along_x_y_and_z_at_300_k_w_per_m_k": [0.172, 0.14, 0.133], "by_temperature_w_per_m_k": {"100 K": 0.134, "150 K": 0.142, "200 K": 0.146, "250 K": 0.147, "300 K": 0.148, "400 K": 0.15, "500 K": 0.15, "600 K": 0.15}}, "dielectric_response": {"method": "Perturbation theory in r²SCAN+rVV10 by our DFT code, on one shifted k-point, with the ions' part from the harmonic modes at Γ. One soft mode can dominate that part in a cell.", "known_error": "These weren't checked against measurements, and defect levels in a quenched cell's gap can inflate them. In 99 chalcogenide cells the electronic constant was a median 6% above that of a method in VASP, and the static one 9%.", "electronic_dielectric_constant": 6.46, "static_dielectric_constant": 9.66, "mean_born_charges_e": {"Ge": 2.43, "In": 2.76, "Se": -0.98}}, "run_times": ["r²SCAN+rVV10 relaxation, perturbation theory with a field and Allen–Feldman sums in our DFT code (100 atoms): 1,093 s on 16 vCPUs (AMD EPYC)."]}